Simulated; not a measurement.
{"formula": "Y2RhIr4Ge3", "space_group": "P-4m2", "property": "Bader charges", "method": {"name": "r²SCAN, with Bader's analysis of the density", "program": "our DFT code", "known_error": "In our tests on over 100 crystals, our DFT code's and VASP's mean charges of an element differed by 0.01 e in the median, and by about 0.3 e at most, in perchlorates, where our DFT code's match a calculation with all the electrons."}, "notes": ["Sites are numbered by element in the order of the structure's list, and are given only where an element's atoms differ by 0.05 e or more.", "A Bader charge is not an oxidation state: in a salt it's usually smaller, and in an alloy it also counts how the atoms share the space.", "Our own script averages the atoms' charges, and gives any maximum of the density on a bond between two like atoms of a non-metal or metalloid to those atoms.", "Electrons between the atoms, as in an electride, count as an atom's unless the density has a maximum there.", "The values leave out spin–orbit coupling."], "values": {"mean_charges_e": {"Y": 1.85, "Rh": -0.25, "Ir": -1.09, "Ge": 0.3}, "charges_of_unlike_sites_e": {"Ir1": -0.96, "Ir2": -0.94, "Ir3": -1.24, "Ge1": 0.37, "Ge2": 0.27}, "mean_basin_volumes_Å3": {"Y": 14.8, "Rh": 17.1, "Ir": 21.8, "Ge": 14.3}}, "structure": {"cell": {"a": 4.135, "c": 10.355}, "sites": [["Y", "2g", 0, 0.5, 0.2564], ["Rh", "1a", 0, 0, 0], ["Ir", "1c", 0.5, 0.5, 0.5], ["Ir", "1d", 0, 0, 0.5], ["Ir", "2g", 0, 0.5, 0.8625], ["Ge", "1b", 0.5, 0.5, 0], ["Ge", "2g", 0, 0.5, 0.6316]], "relaxed_in": "r²SCAN", "starting_structure": "a calculated one from the Alexandria database"}, "ground_state": {"method": "r²SCAN", "program": "our DFT code", "energy_above_hull_meV_per_atom": 81, "magnetic_order": "none"}, "run_times": {"this_property": ["Our DFT code, r²SCAN single point with Bader charges (10 atoms, 486 k-points): 57 s on 4 vCPUs (Intel Xeon)."]}}